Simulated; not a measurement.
{"formula": "AgCuPO4", "space_group": "Pbca", "property": "magnetic ordering temperature, exchange couplings and magnons", "method": {"name": "r²SCAN+U (U = 3 eV on Cu) fit to collinear orders' energies, with a classical Monte Carlo", "program": "The DFT code and UppASD 6.0.2", "known_error": "Our tests had too few crystals with such spins to give its error."}, "notes": ["The couplings are from the energies of collinear orders, with the relaxed crystal held. 20 runs were made, in cells of up to 112 atoms. The k-meshes have 8 to 18 points.", "Without a U, this fit gave KCuF₃ five times its measured temperature, so with spins on Cu its temperatures may be far too high.", "The Curie–Weiss temperature is much rougher than an ordering temperature, and can have the wrong sign where couplings compete.", "A coupling's neighbours are the number of such pairs that an atom of its first site has, on average.", "With the same couplings, quantum spins S would have mean-field and Curie–Weiss temperatures (S + 1)/S times as large as these classical ones.", "With a U the couplings and magnons may still be too strong. Classical spins order too low, which can hide that in the temperature.", "The remaining notes are on the crystal's structure and ground state.", "In our tests on ten oxides and oxychlorides of divalent Cu, the gap in r²SCAN with a U missed measured ones by 0.4 eV on average, and was from 1.0 too narrow to 0.4 too wide.", "r²SCAN+U can choose the wrong magnetic order, or give one to a crystal that really has none.", "Where Cu is beyond divalent, the gap and the moments can be false: r²SCAN with a U gave both to LaCuO₃, whose films are paramagnetic metals (Wang et al., arXiv:2504.07369, 2025)."], "caution": "Some of these results are doubtful; see the notes after them.", "structure": {"cell": {"a": 5.631, "b": 7.573, "c": 15.844}, "sites": [["Ag", "8c", 0.1381, 0.1749, 0.217], ["Cu", "8c", 0.111, 0.6791, 0.5247], ["P", "8c", 0.0973, 0.5213, 0.8894], ["O", "8c", 0.0405, 0.655, 0.1126], ["O", "8c", 0.0517, 0.1654, 0.5645], ["O", "8c", 0.142, 0.5804, 0.7987], ["O", "8c", 0.166, 0.501, 0.4387]], "relaxed_in": "r²SCAN+U (U = 3 eV on Cu)", "starting_structure": "a measured one from the Crystallography Open Database"}, "values": {"neel_temperature_K": 10, "mean_field_temperature_K": 21, "curie_weiss_temperature_K": -19, "model_keeps_the_order": true, "magnon_bandwidth_meV": 11, "fastest_magnon_speed_km_per_s": 4.8, "mean_spins_with_what_they_induce_μB": {"Cu": 1.0}, "chief_couplings": [{"pair": "Cu–Cu", "distance_Å": 3.09, "neighbours": 1, "spins": "opposed", "J_meV": -0.95}, {"pair": "Cu–Cu", "distance_Å": 3.11, "neighbours": 2, "spins": "opposed", "J_meV": -1.04}, {"pair": "Cu–Cu", "distance_Å": 4.1, "neighbours": 2, "spins": "parallel", "J_meV": 0.05}, {"pair": "Cu–Cu", "distance_Å": 5.08, "neighbours": 1, "spins": "opposed", "J_meV": -0.22}, {"pair": "Cu–Cu", "distance_Å": 5.21, "neighbours": 1, "spins": "opposed", "J_meV": -1.89}, {"pair": "Cu–Cu", "distance_Å": 5.56, "neighbours": 2, "spins": "parallel", "J_meV": 0.07}, {"pair": "Cu–Cu", "distance_Å": 5.63, "neighbours": 2, "spins": "parallel", "J_meV": 0.05}]}, "ground_state": {"method": "r²SCAN+U", "program": "dft", "energy_above_hull_meV_per_atom": 5, "magnetic_order": "antiferromagnetic"}, "notes_on_the_results": {"notes": ["They are fitted to E = −Σ J e·e over pairs of unit vectors, so a positive J favours parallel spins. There are 8 couplings, out to 7.7 Å, which take in those of longer bonds. Of the couplings, 1 is too small to tell from none, and taken as none. The fit has no separate term for 3 bonds within that reach, the shortest at 6.59 Å, so their couplings are either missing or taken in by others. The fit misses the energies by 0.03 meV per spin, where those energies span 5.2 meV per spin.", "All of one atom's couplings add up to: Cu +5.51 meV. In such a sum each counts as positive where it favours this order. In the model, parallel spins lie 5.1 meV per spin above this order, with the structure held.", "In the model this order is stable against every small turn, so no spiral, canting or other order lies lower.", "In one direction its order has next to no stiffness, since its layers or chains are hardly coupled or since couplings cancel, and a lone layer or chain of such spins never quite orders. So the Monte Carlo's figure is only an estimate: the temperature at which the order spreads across the finite sample that was simulated, or across one of its layers. Whether and where the real crystal orders would depend on its anisotropy and on quantum fluctuations, which are left out.", "The magnons are from linear spin-wave theory without anisotropy. The long waves' speed in the slowest direction couldn't be settled."]}, "run_times": {"this_property": ["r²SCAN+U single point, 20 runs (spin-polarised): from 27 s (56 atoms, 18 k-points) to 2.0 min (112 atoms, 12 k-points) on 16 vCPUs, summing to 22 min.", "UppASD, classical Heisenberg Monte Carlo temperature scan with the model's ground state and spin waves (8 spins and 44 couplings per cell, supercells of some thousands of spins): 51 s on 16 vCPUs (AMD EPYC).", "Together these used 6.1 vCPU-hours."]}}